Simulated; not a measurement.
{"formula": "BiP", "space_group": "C2/m", "property": "orbital make-up of the electronic states", "method": {"name": "r²SCAN+rVV10, with Löwdin's projections of the states", "program": "our DFT code", "known_error": "In our tests on 61 crystals, our DFT code and VASP agreed within 0.05 eV on a centre and 1 point on a share nine times in ten, but another choice of orbitals often changes a share by 10 to 60% of itself, and typically moves a centre by 0.1 eV, or by 0.3 for an early metal's d and 0.7 for a metal's p."}, "notes": ["Our DFT code projects the states on free atoms' orbitals, made orthogonal by Löwdin's method, and our own script averages over energy, so counts and shares are approximate.", "A shell's centre is the mean energy of the middle 80% of its filled states, over all its element's atoms, and its marks are the means around their 10% and 90% points. Its count includes its share of the bonds, so a formally empty shell has one too.", "Energies are from the Fermi level, and states are counted down to −17 eV. A shell may have gaps between its marks, so its centre is a mean and needn't be a level. Weight in a distant band can pull a mark far out, and the centre too.", "Densities of states are of both spins, and are converged to about 5%, except beside narrow peaks and in dips. Those at the Fermi level are averaged over about 0.1 eV, so beside a steep edge they take in its tail.", "The rest of the states lies in shells that aren't named, such as most elements' outer s, or in no orbital, as between the atoms.", "These states are calculated without spin–orbit coupling, which would split Bi 6p."], "values": {"filled_shells": {"Bi 6s": {"electrons_per_atom": 1.9, "centre_eV": -10.79, "lower_mark_eV": -12.7, "upper_mark_eV": -6.1}, "Bi 6p": {"electrons_per_atom": 3.0, "centre_eV": -2.71, "lower_mark_eV": -7.7, "upper_mark_eV": -0.8}, "P 3p": {"electrons_per_atom": 3.4, "centre_eV": -4.11, "lower_mark_eV": -10.2, "upper_mark_eV": -1.2}}, "states_at_the_fermi_level_per_eV_per_atom": 0.13, "mean_states_per_eV_per_atom_in_ranges_from_the_fermi_level": {"−1.5 to 0 eV": 0.46, "−0.3 to 0 eV": 0.15, "0 to 0.3 eV": 0.12, "0 to 1.5 eV": 0.31}, "shares_at_the_fermi_level_percent": {"Bi 6p": 73, "P 3p": 14, "Bi 6s": 6, "the rest": 7}, "states_at_the_fermi_level_per_eV_per_atom_of_its_element": {"Bi 6s": 0.015, "Bi 6p": 0.19, "P 3p": 0.036}}, "structure": {"cell": {"a": 11.982, "b": 3.263, "c": 5.837, "beta": 108.3}, "sites": [["Bi", "4i", 0.0752, 1, 0.2636], ["P", "4i", 0.2731, 1, 0.1345]], "relaxed_in": "r²SCAN+rVV10", "starting_structure": "a calculated one from the Alexandria database"}, "ground_state": {"method": "r²SCAN+rVV10", "program": "our DFT code", "energy_above_hull_meV_per_atom": 53, "magnetic_order": "none"}, "notes_on_the_results": {"notes": ["Within 1.5 eV of the Fermi level the density of states, per eV and atom and averaged over about 0.1 eV, is highest (0.69) at −1.15 eV. Within 1.5 eV of the Fermi level it is lowest (0.12) at +0.15 eV.", "The remaining notes are on the crystal's structure and ground state.", "The crystal's relaxation began in space group P-1 with 4 atoms in the primitive cell, and ended within 0.03 Å of the higher symmetry of space group C2/m.", "Spin–orbit coupling takes the ground state's density of states at the Fermi level from 0.13 to 0.17 per eV per atom."]}, "run_times": {"this_property": ["Our DFT code, r²SCAN+rVV10 single point with density of states (4 atoms, 462 k-points, 3,024-point k-mesh for the density of states): 24 s on 16 vCPUs (AMD EPYC)."]}}